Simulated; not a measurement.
{"formula": "Ti3Fe8Pt", "space_group": "P3m1", "property": "relaxed structure and formation energy", "method": {"name": "r²SCAN", "program": "dft", "known_error": "On magnetic metals in our tests, it missed measured formation enthalpies by 0.08 eV per atom and volumes by 2% on average. Its competing phases and elements may have used any of our builds. Put on one zero, their energies agreed within 0.13 meV per atom in nine of ten, but about one magnetic run in fifty ended in another state."}, "notes": ["A learned potential took the relaxation's first steps, and DFT finished it. No distortion of lower symmetry was looked for, except any that an order of spins or orbitals brings, so the crystal may be unstable against one.", "The values with spin–orbit coupling rest on a further run, with no atom moved and the spins started along c. All the others leave it out.", "The hull is built from a list of measured and predicted phases of these elements, in the same method. Most of those were relaxed by a learned potential and then loosely by DFT, which in a few left the potential's cell as it was.", "In our tests the cohesive energies of 22 transition metals missed by 0.4 eV per atom on average, and a compound carries its elements' errors in proportion.", "The states at the Fermi level are averaged over about 0.1 eV.", "A label such as Ti1 counts that element's sites, in the structure's order.", "The formation energy is relative to ω-Ti (lower in r²SCAN than its usual form), ferromagnetic bcc Fe and fcc Pt.", "Our list of phases has no other structure of this formula, so none was compared.", "r²SCAN puts the magnetic metals Cr, Fe and Co too low in energy beside many of their compounds, so one that has been made can seem unstable, most of all where that element is among its competing phases. In our tests, the formation energies of CoSb, Co₂P, Zr₂Co, HfCo₂, FeGe, FeSi and Cr₃Si lay about 0.1 to 0.2 eV per atom above measured ones, but those of Pt's alloys with Cr or Fe (CrPt₃, FePt, FePt₃ and Fe₃Pt) lay about as far below.", "r²SCAN can give a metal moments that are too large, or that the real one lacks, and can choose the wrong order."], "values": {"formation_energy_eV_per_atom": -0.221, "energy_above_hull_meV_per_atom": 55, "cohesive_energy_eV_per_atom": 4.98, "band_gap_eV": 0.0, "states_at_fermi_level_per_eV_per_atom": 0.74, "unenhanced_sommerfeld_coefficient_mJ_per_K2_per_mol_of_atoms": 1.75, "density_g_per_cm3": 8.27, "volume_Å3_per_atom": 13.15, "magnetic_order": "ferrimagnetic", "kind_of_order_is_decided_in_this_method": true, "net_moment_μB_per_formula_unit": 16.04, "formation_energy_with_spin_orbit_eV_per_atom": -0.221, "band_gap_with_spin_orbit_eV": 0.0, "states_at_fermi_level_with_spin_orbit_per_eV_per_atom": 0.75, "dimensions_of_bonding": 3, "is_polar": true, "nearest_neighbours_Å": {"Fe–Fe": 2.37, "Ti–Fe": 2.73, "Fe–Pt": 2.76}, "neighbours": {"Ti1": "12 Fe (3 at 2.73, 3 at 2.81 and 6 at 2.88 Å), 3 Pt at 2.90 Å and 1 Ti at 3.06 Å", "Ti2": "12 Fe (3 at 2.78, 3 at 2.82 and 6 at 2.83 Å) and 4 Ti (3 at 2.99 and 1 at 3.06 Å)", "Ti3": "12 Fe (6 at 2.76, 3 at 2.85 and 3 at 2.91 Å), 1 Pt at 2.88 Å and 3 Ti at 2.99 Å", "Fe1": "6 Fe (3 at 2.40 and 3 at 2.41 Å) and 6 Ti (3 at 2.82 and 3 at 2.85 Å) [icosahedron]", "Fe2": "6 Fe at 2.42 Å, 3 Ti at 2.81 Å and 3 Pt at 2.82 Å [icosahedron]", "Fe3": "6 Fe at 2.37 to 2.45 Å, 1 Pt at 2.76 Å and 5 Ti (2 at 2.83, 2 at 2.88 and 1 at 2.91 Å) [icosahedron]", "Fe4": "6 Fe at 2.38 to 2.44 Å, 4 Ti (1 at 2.73, 2 at 2.76 and 1 at 2.78 Å) and 2 Pt at 2.86 Å [icosahedron]", "Pt": "12 Fe (3 at 2.76, 3 at 2.82 and 6 at 2.86 Å) and 4 Ti (1 at 2.88 and 3 at 2.90 Å)"}, "lowest_mixture_of_other_formulas": [{"formula": "TiFe2", "space_group": "Fd-3m", "share_of_atoms": 0.5, "formation_energy_eV_per_atom": -0.218, "structure_is_by_analogy": true}, {"formula": "Fe", "share_of_atoms": 0.333}, {"formula": "TiPt", "space_group": "P2_1/m", "share_of_atoms": 0.167, "formation_energy_eV_per_atom": -1.005, "structure_is_by_analogy": true}], "energy_above_that_mixture_meV_per_atom": 55}, "structure": {"cell": {"a": 4.822, "c": 7.836}, "sites": [["Ti", "1a", 0, 0, 0], ["Ti", "1a", 0, 0, 0.3906], ["Ti", "1b", "1/3", "2/3", 0.5284], ["Fe", "1c", "2/3", "1/3", 0.4496], ["Fe", "1c", "2/3", "1/3", 0.9508], ["Fe", "3d", 0.4975, 0.5025, 0.2014], ["Fe", "3d", 0.8355, 0.1645, 0.6995], ["Pt", "1b", "1/3", "2/3", 0.8953]], "relaxed_in": "r²SCAN", "before_relaxation": {"source": "a calculated one, made by putting other elements into a structure from the Materials Project or the Crystallography Open Database and relaxing it with the learned potential PET-OMat", "space_group": "P3m1", "cell": {"a": 4.752, "c": 7.773}, "sites": [["Ti", "1a", 0, 0, 0], ["Ti", "1a", 0, 0, 0.3825], ["Ti", "1b", "1/3", "2/3", 0.5204], ["Fe", "1c", "2/3", "1/3", 0.446], ["Fe", "1c", "2/3", "1/3", 0.9486], ["Fe", "3d", 0.4967, 0.5033, 0.1993], ["Fe", "3d", 0.8359, 0.1641, 0.6954], ["Pt", "1b", "1/3", "2/3", 0.8876]]}}, "notes_on_the_results": {"notes": ["The TiFe₂ in the mixture lies 7 meV per atom below a measured form, which is in space group P6_3/mmc (COD 1539904)."]}, "run_times": {"relaxation_and_ground_state": ["The learned potential PET-OMat, first guess at the structure, which DFT may not use (12 atoms): 13 s on 4 vCPUs (AMD EPYC).", "r²SCAN single point (12 atoms, 75 k-points, spin-polarised): 36 s on 4 vCPUs (AMD EPYC).", "r²SCAN single point (12 atoms, 320 k-points, spin-polarised, light settings): 7.8 min on 16 vCPUs (AMD EPYC).", "r²SCAN relaxation, 2 runs (12 atoms, 288 k-points, spin-polarised): 19 s (6 steps) and 34 s (7 steps) on 16 vCPUs (AMD EPYC).", "r²SCAN single point, 17 runs (12 atoms, 320 k-points, light settings): from 18 s to 81 s (spin-polarised) on 4 vCPUs (AMD EPYC), summing to 11 min.", "r²SCAN single point, 48 runs (spin-polarised): from 11 s (12 atoms, 384 k-points, light settings) to 4.1 min (12 atoms, 320 k-points, light settings) on 16 vCPUs, summing to 28 min.", "r²SCAN single point with band energies (12 atoms, 700 k-points, bands at 190 k-points, spin-polarised): 50 s on 16 vCPUs (AMD EPYC).", "r²SCAN single point with density of states (12 atoms, 144 k-points, 1,152-point k-mesh for the density of states, spin-polarised): 24 s on 16 vCPUs (AMD EPYC).", "r²SCAN+SOC single point with density of states (12 atoms, 144 k-points, 1,152-point k-mesh for the density of states): 54 s on 16 vCPUs (AMD EPYC).", "Together these used 11 vCPU-hours."]}}